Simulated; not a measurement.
{"formula": "Ba3In2MoO9", "space_group": "P-3m1", "property": "elastic stiffness", "method": {"name": "r²SCAN, from the stresses under strains of about 1% with the atoms relaxed, at 0 K", "program": "dft", "known_error": "In our tests of r²SCAN on semiconductors and insulators without moments, the bulk modulus was typically 6% from the measured one (167 crystals), and the shear modulus 4%, mostly too high (57)."}, "notes": ["The constants are the independent ones, in Voigt's notation, with x along a and y in the plane of a and b.", "The first three moduli are a polycrystal's, as Hill's means of Reuss's and Voigt's bounds, and they give the sound speeds and the Debye temperature. The hydrostatic bulk modulus is a single crystal's, in the limit of zero pressure. The minimum conductivity is Cahill's estimate of what vibrations alone would carry in the same solid fully disordered, at high temperature, and isn't the crystal's.", "An elastically stable crystal can still have unstable vibrations.", "The remaining notes are on the crystal's structure and ground state.", "The gap in r²SCAN is typically 20 to 30% too narrow, by our tests."], "caution": "The crystal's structure or ground state is in some doubt; see the notes after the results.", "values": {"bulk_modulus_GPa": 141, "shear_modulus_GPa": 75.4, "young_modulus_GPa": 192, "poisson_ratio": 0.27, "elastically_stable": true, "elastic_constants_GPa": {"C11": 240, "C12": 91.0, "C13": 88.4, "C33": 251, "C44": 73.9, "C14": 1.5}, "density_g_per_cm3": 6.77, "hydrostatic_bulk_modulus_GPa": 141, "bulk_modulus_bounds_GPa": [141, 141], "shear_modulus_bounds_GPa": [75.3, 75.4], "universal_anisotropy_index": 0.0, "bulk_over_shear_modulus": 1.87, "young_moduli_along_x_y_z_GPa": [192, 192, 204], "linear_compressibilities_along_x_y_z_per_TPa": [2.41, 2.41, 2.29], "longitudinal_sound_speed_km_per_s": 5.97, "transverse_sound_speed_km_per_s": 3.34, "mean_sound_speed_km_per_s": 3.71, "debye_temperature_K": 454, "minimum_lattice_thermal_conductivity_W_per_m_K": 1.2}, "structure": {"cell": {"a": 5.888, "c": 7.204}, "sites": [["Ba", "1a", 0, 0, 0], ["Ba", "2d", "1/3", "2/3", 0.3145], ["In", "2d", "1/3", "2/3", 0.8326], ["Mo", "1b", 0, 0, 0.5], ["O", "3e", 0.5, 0, 0], ["O", "6i", 0.1552, 0.8448, 0.6521]], "relaxed_in": "r²SCAN", "starting_structure": "a calculated one from the Materials Project"}, "ground_state": {"method": "r²SCAN", "program": "dft", "energy_above_hull_meV_per_atom": 8, "magnetic_order": "none"}, "notes_on_the_results": {"notes": ["The remaining notes are on the crystal's structure and ground state.", "The crystal lies 8 meV per atom above another structure of this formula, one built by analogy with a form of Ba₃In₂WO₉, in space group Immm."]}, "run_times": {"this_property": ["r²SCAN relaxation in a fixed cell for the elastic constants, 4 runs (15 atoms, 100 k-points, 5 steps): 11 to 15 s each on 16 vCPUs (AMD EPYC), summing to 56 s."]}}